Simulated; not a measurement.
{"material": "amorphous Ti₀.₉Hf₀.₁O₂ on GaN", "family": "amorphous insulators on GaN and silicon carbide", "design": {"channel": "GaN", "host": "Ti", "guest": "Hf", "share": 0.1, "nitrogen": 0}, "what": "one periodic stack of amorphous Ti₀.₉Hf₀.₁O₂ and GaN(0001), with two interfaces", "formula": "Ga120Hf4Ti33H18N120O83", "method": "Quenched from the melt with the learned potential PET-MAD, and partly relaxed in r²SCAN with the channel's inner planes held. The barriers use this stack's line-up, HSE06 edges for the channel, and dielectric-dependent PBE0 edges for the vibrating glass. The channel is two mirrored halves, whose backs are capped with hydrogen and face each other across a gap.", "check_against_measurements": {"summary": "Barriers for holes were compared with 18 photoemission values from three groups, mostly of simple oxides on GaN. A change of insulator within one group's values was 0.63 eV off, against 1.03 eV for predicting no change, but among the metal oxides alone it was hardly better than predicting no change. Barriers for electrons failed the same check (1.6 eV off, no better than no change), and oxynitrides, the interface's own dipole and the other properties are unchecked.", "properties": {"barrier for holes": {"bar": "missed, with an error in a change of 0.63 eV, where 0.5 was allowed and predicting no change gives 1.03", "least_change_taken_as_resolved": "0.65 eV"}}, "failed": {"barrier for electrons": "an error in a change of 1.63 eV, against a bar of 0.50 and 1.60 for predicting no change"}}, "known_limit": "Against 12 measured cases on GaN and SiC, ten of this method's conduction edges were within about 0.8 eV, as often high as low. MgO's was about 3 eV too low, and that of an oxide of Al and Ti 1.5 eV too high. So a change in the barrier for electrons between insulators was no better than predicting none.", "caveats": ["By our own rule, a cell is partly crystallised if its cations' strongest Bragg peak is over half a perfect crystal's. Glassy ones have 0.15 to 0.4 of it, and some lie between.", "The hybrid's gaps of these glasses can miss those of real films by about 2 eV either way. Silica's is 9.9 eV against a measured 8.9 (Afanas'ev and Stesmans, 2000), and MgO's barriers on GaN are 2.3 eV for holes and 0.1 for electrons, against a measured 1.2 and 2.8 (Supardan and colleagues, 2019)."], "against_photoemission": "This very pair wasn't compared. In the check's TiO₂ on GaN, the insulator's conduction edge over the channel's valence edge is 0.53 eV above one group's measured value, and the barrier for holes is 0.34 eV above one group's measured value. This design may miss by another amount.", "quench_ps": 13.8, "partly_crystallised": false, "strongest_bragg_peak_of_the_cations": 0.269, "barriers_ev": {"electrons": 0.803, "holes": 0.714}, "r2scan_gap_at_one_k_point_ev": 2.302, "largest_force_left_ev_angstrom": 0.221, "structure_from_learned_potential": {"lattice_angstrom": [[9.567, 5.524, 0.0], [-9.567, 5.524, 0.0], [0.0, 0.0, 46.313]], "sites_fractional": [["Ga", 0.9911, 0.4934, 0.6038], ["Ga", 0.161, 0.827, 0.6049], ["Ga", 0.9981, 0.9968, 0.6056], ["Ga", 0.1612, 0.3283, 0.6046], ["Ga", 0.3234, 0.6595, 0.6049], ["Ga", 0.3282, 0.1651, 0.6069], ["Ga", 0.4907, 0.4975, 0.6051], ["Ga", 0.6591, 0.829, 0.6059], ["Ga", 0.4972, 0.9958, 0.6074], ["Ga", 0.6604, 0.3302, 0.6056], ["Ga", 0.8309, 0.6697, 0.6058], ["Ga", 0.8264, 0.1609, 0.6072], ["N", 0.1585, 0.6607, 0.5907], ["N", 0.3305, 0.9974, 0.5937], ["N", 0.1628, 0.1628, 0.5911], ["N", 0.3249, 0.4959, 0.5903], ["N", 0.4916, 0.8273, 0.5922], ["N", 0.4945, 0.3315, 0.5926], ["N", 0.6612, 0.6633, 0.5921], ["N", 0.8295, 0.9964, 0.5928], ["N", 0.6614, 0.1632, 0.5921], ["N", 0.8267, 0.5002, 0.5921], ["N", 0.9978, 0.8316, 0.5909], ["N", 0.9921, 0.3264, 0.592], ["Ga", 0.166, 0.6661, 0.5492], ["Ga", 0.3336, 0.0, 0.5506], ["Ga", 0.1664, 0.166, 0.5496], ["Ga", 0.3322, 0.4996, 0.5492], ["Ga", 0.4989, 0.8327, 0.5501], ["Ga", 0.4992, 0.3331, 0.5502], ["Ga", 0.6661, 0.6663, 0.55], ["Ga", 0.8333, 1.0, 0.5503], ["Ga", 0.6662, 0.1659, 0.5502], ["Ga", 0.8322, 0.5004, 0.5498], ["Ga", 0.9998, 0.8333, 0.5495], ["Ga", 0.999, 0.3319, 0.5498], ["N", 0.0, 0.5, 0.5359], ["N", 0.1667, 0.8333, 0.5359], ["N", 0.0, 0.0, 0.5359], ["N", 0.1667, 0.3333, 0.5359], ["N", 0.3333, 0.6667, 0.5359], ["N", 0.3333, 0.1667, 0.5359], ["N", 0.5, 0.5, 0.5359], ["N", 0.6667, 0.8333, 0.5359], ["N", 0.5, 0.0, 0.5359], ["N", 0.6667, 0.3333, 0.5359], ["N", 0.8333, 0.6667, 0.5359], ["N", 0.8333, 0.1667, 0.5359], ["Ga", 0.0, 0.5, 0.4937], ["Ga", 0.1667, 0.8333, 0.4937], ["Ga", 0.0, 0.0, 0.4937], ["Ga", 0.1667, 0.3333, 0.4937], ["Ga", 0.3333, 0.6667, 0.4937], ["Ga", 0.3333, 0.1667, 0.4937], ["Ga", 0.5, 0.5, 0.4937], ["Ga", 0.6667, 0.8333, 0.4937], ["Ga", 0.5, 0.0, 0.4937], ["Ga", 0.6667, 0.3333, 0.4937], ["Ga", 0.8333, 0.6667, 0.4937], ["Ga", 0.8333, 0.1667, 0.4937], ["N", 0.1667, 0.6667, 0.4798], ["N", 0.3333, 1.0, 0.4798], ["N", 0.1667, 0.1667, 0.4798], ["N", 0.3333, 0.5, 0.4798], ["N", 0.5, 0.8333, 0.4798], ["N", 0.5, 0.3333, 0.4798], ["N", 0.6667, 0.6667, 0.4798], ["N", 0.8333, 1.0, 0.4798], ["N", 0.6667, 0.1667, 0.4798], ["N", 0.8333, 0.5, 0.4798], ["N", 0.0, 0.8333, 0.4798], ["N", 1.0, 0.3333, 0.4798], ["Ga", 0.1667, 0.6667, 0.4376], ["Ga", 0.3333, 1.0, 0.4376], ["Ga", 0.1667, 0.1667, 0.4376], ["Ga", 0.3333, 0.5, 0.4376], ["Ga", 0.5, 0.8333, 0.4376], ["Ga", 0.5, 0.3333, 0.4376], ["Ga", 0.6667, 0.6667, 0.4376], ["Ga", 0.8333, 1.0, 0.4376], ["Ga", 0.6667, 0.1667, 0.4376], ["Ga", 0.8333, 0.5, 0.4376], ["Ga", 0.0, 0.8333, 0.4376], ["Ga", 1.0, 0.3333, 0.4376], ["N", 0.0, 0.5, 0.4238], ["N", 0.1667, 0.8333, 0.4238], ["N", 0.0, 0.0, 0.4238], ["N", 0.1667, 0.3333, 0.4238], ["N", 0.3333, 0.6667, 0.4238], ["N", 0.3333, 0.1667, 0.4238], ["N", 0.5, 0.5, 0.4238], ["N", 0.6667, 0.8333, 0.4238], ["N", 0.5, 0.0, 0.4238], ["N", 0.6667, 0.3333, 0.4238], ["N", 0.8333, 0.6667, 0.4238], ["N", 0.8333, 0.1667, 0.4238], ["Ga", 0.0, 0.5, 0.3815], ["Ga", 0.1667, 0.8333, 0.3815], ["Ga", 0.0, 0.0, 0.3815], ["Ga", 0.1667, 0.3333, 0.3815], ["Ga", 0.3333, 0.6667, 0.3815], ["Ga", 0.3333, 0.1667, 0.3815], ["Ga", 0.5, 0.5, 0.3815], ["Ga", 0.6667, 0.8333, 0.3815], ["Ga", 0.5, 0.0, 0.3815], ["Ga", 0.6667, 0.3333, 0.3815], ["Ga", 0.8333, 0.6667, 0.3815], ["Ga", 0.8333, 0.1667, 0.3815], ["N", 0.1667, 0.6667, 0.3677], ["N", 0.3333, 1.0, 0.3677], ["N", 0.1667, 0.1667, 0.3677], ["N", 0.3333, 0.5, 0.3677], ["N", 0.5, 0.8333, 0.3677], ["N", 0.5, 0.3333, 0.3677], ["N", 0.6667, 0.6667, 0.3677], ["N", 0.8333, 1.0, 0.3677], ["N", 0.6667, 0.1667, 0.3677], ["N", 0.8333, 0.5, 0.3677], ["N", 0.0, 0.8333, 0.3677], ["N", 1.0, 0.3333, 0.3677], ["H", 0.3333, 1.0, 0.3457], ["H", 0.1667, 0.1667, 0.3457], ["H", 0.3333, 0.5, 0.3457], ["H", 0.5, 0.8333, 0.3457], ["H", 0.6667, 0.6667, 0.3457], ["H", 0.6667, 0.1667, 0.3457], ["H", 0.8333, 0.5, 0.3457], ["H", 0.0, 0.8333, 0.3457], ["H", 1.0, 0.3333, 0.3457], ["Ga", 0.9986, 0.4995, 0.9991], ["Ga", 0.1701, 0.8371, 0.9994], ["Ga", 0.002, 0.004, 0.9996], ["Ga", 0.1632, 0.3307, 0.0009], ["Ga", 0.3325, 0.6661, 0.0074], ["Ga", 0.3354, 0.168, 0.9997], ["Ga", 0.498, 0.4978, 0.9997], ["Ga", 0.6658, 0.8313, 0.0008], ["Ga", 0.5042, 0.0042, 0.9989], ["Ga", 0.6681, 0.3328, 0.0003], ["Ga", 0.8366, 0.6689, 0.0003], ["Ga", 0.8335, 0.1656, 0.0002], ["N", 0.1659, 0.6676, 0.0141], ["N", 0.3362, 0.0012, 0.013], ["N", 0.1677, 0.1666, 0.0144], ["N", 0.3302, 0.4981, 0.0148], ["N", 0.4998, 0.8343, 0.0137], ["N", 0.5017, 0.3338, 0.0139], ["N", 0.666, 0.6628, 0.0137], ["N", 0.8328, 0.999, 0.0142], ["N", 0.6689, 0.1667, 0.0149], ["N", 0.8345, 0.5021, 0.0137], ["N", 0.0031, 0.8373, 0.0137], ["N", 0.9993, 0.3352, 0.0137], ["Ga", 0.1646, 0.6668, 0.0567], ["Ga", 0.334, 0.0004, 0.0555], ["Ga", 0.1667, 0.166, 0.0561], ["Ga", 0.3331, 0.4981, 0.0571], ["Ga", 0.5018, 0.8357, 0.0566], ["Ga", 0.5004, 0.3331, 0.0559], ["Ga", 0.6667, 0.6656, 0.0559], ["Ga", 0.834, 0.0005, 0.056], ["Ga", 0.6673, 0.1669, 0.0562], ["Ga", 0.8332, 0.5001, 0.0558], ["Ga", 0.0005, 0.8343, 0.0558], ["Ga", 0.9996, 0.3336, 0.0559], ["N", 0.0, 0.5, 0.0699], ["N", 0.1667, 0.8333, 0.0699], ["N", 0.0, 0.0, 0.0699], ["N", 0.1667, 0.3333, 0.0699], ["N", 0.3333, 0.6667, 0.0699], ["N", 0.3333, 0.1667, 0.0699], ["N", 0.5, 0.5, 0.0699], ["N", 0.6667, 0.8333, 0.0699], ["N", 0.5, 0.0, 0.0699], ["N", 0.6667, 0.3333, 0.0699], ["N", 0.8333, 0.6667, 0.0699], ["N", 0.8333, 0.1667, 0.0699], ["Ga", 0.0, 0.5, 0.1122], ["Ga", 0.1667, 0.8333, 0.1122], ["Ga", 0.0, 0.0, 0.1122], ["Ga", 0.1667, 0.3333, 0.1122], ["Ga", 0.3333, 0.6667, 0.1122], ["Ga", 0.3333, 0.1667, 0.1122], ["Ga", 0.5, 0.5, 0.1122], ["Ga", 0.6667, 0.8333, 0.1122], ["Ga", 0.5, 0.0, 0.1122], ["Ga", 0.6667, 0.3333, 0.1122], ["Ga", 0.8333, 0.6667, 0.1122], ["Ga", 0.8333, 0.1667, 0.1122], ["N", 0.1667, 0.6667, 0.126], ["N", 0.3333, 1.0, 0.126], ["N", 0.1667, 0.1667, 0.126], ["N", 0.3333, 0.5, 0.126], ["N", 0.5, 0.8333, 0.126], ["N", 0.5, 0.3333, 0.126], ["N", 0.6667, 0.6667, 0.126], ["N", 0.8333, 1.0, 0.126], ["N", 0.6667, 0.1667, 0.126], ["N", 0.8333, 0.5, 0.126], ["N", 0.0, 0.8333, 0.126], ["N", 1.0, 0.3333, 0.126], ["Ga", 0.1667, 0.6667, 0.1682], ["Ga", 0.3333, 1.0, 0.1682], ["Ga", 0.1667, 0.1667, 0.1682], ["Ga", 0.3333, 0.5, 0.1682], ["Ga", 0.5, 0.8333, 0.1682], ["Ga", 0.5, 0.3333, 0.1682], ["Ga", 0.6667, 0.6667, 0.1682], ["Ga", 0.8333, 1.0, 0.1682], ["Ga", 0.6667, 0.1667, 0.1682], ["Ga", 0.8333, 0.5, 0.1682], ["Ga", 0.0, 0.8333, 0.1682], ["Ga", 1.0, 0.3333, 0.1682], ["N", 0.0, 0.5, 0.1821], ["N", 0.1667, 0.8333, 0.1821], ["N", 0.0, 0.0, 0.1821], ["N", 0.1667, 0.3333, 0.1821], ["N", 0.3333, 0.6667, 0.1821], ["N", 0.3333, 0.1667, 0.1821], ["N", 0.5, 0.5, 0.1821], ["N", 0.6667, 0.8333, 0.1821], ["N", 0.5, 0.0, 0.1821], ["N", 0.6667, 0.3333, 0.1821], ["N", 0.8333, 0.6667, 0.1821], ["N", 0.8333, 0.1667, 0.1821], ["Ga", 0.0, 0.5, 0.2243], ["Ga", 0.1667, 0.8333, 0.2243], ["Ga", 0.0, 0.0, 0.2243], ["Ga", 0.1667, 0.3333, 0.2243], ["Ga", 0.3333, 0.6667, 0.2243], ["Ga", 0.3333, 0.1667, 0.2243], ["Ga", 0.5, 0.5, 0.2243], ["Ga", 0.6667, 0.8333, 0.2243], ["Ga", 0.5, 0.0, 0.2243], ["Ga", 0.6667, 0.3333, 0.2243], ["Ga", 0.8333, 0.6667, 0.2243], ["Ga", 0.8333, 0.1667, 0.2243], ["N", 0.1667, 0.6667, 0.2381], ["N", 0.3333, 1.0, 0.2381], ["N", 0.1667, 0.1667, 0.2381], ["N", 0.3333, 0.5, 0.2381], ["N", 0.5, 0.8333, 0.2381], ["N", 0.5, 0.3333, 0.2381], ["N", 0.6667, 0.6667, 0.2381], ["N", 0.8333, 1.0, 0.2381], ["N", 0.6667, 0.1667, 0.2381], ["N", 0.8333, 0.5, 0.2381], ["N", 0.0, 0.8333, 0.2381], ["N", 1.0, 0.3333, 0.2381], ["H", 0.3333, 1.0, 0.2602], ["H", 0.1667, 0.1667, 0.2602], ["H", 0.3333, 0.5, 0.2602], ["H", 0.5, 0.8333, 0.2602], ["H", 0.6667, 0.6667, 0.2602], ["H", 0.6667, 0.1667, 0.2602], ["H", 0.8333, 0.5, 0.2602], ["H", 0.0, 0.8333, 0.2602], ["H", 1.0, 0.3333, 0.2602], ["Ti", 0.6254, 0.2722, 0.7996], ["Ti", 0.045, 0.6017, 0.7311], ["Ti", 0.5397, 0.1135, 0.7232], ["O", 0.3279, 0.1831, 0.9605], ["O", 0.5633, 0.1415, 0.7641], ["Ti", 0.7917, 0.3158, 0.6669], ["O", 0.1913, 0.5363, 0.8823], ["O", 0.8378, 0.0029, 0.9135], ["Ti", 0.0352, 0.8467, 0.6682], ["O", 0.3061, 0.1937, 0.8582], ["O", 0.3521, 0.0086, 0.7325], ["O", 0.8555, 0.1786, 0.8637], ["O", 0.653, 0.1794, 0.9039], ["O", 0.187, 0.0355, 0.7787], ["O", 0.4184, 0.1629, 0.8039], ["O", 0.0063, 0.5314, 0.96], ["O", 0.4148, 0.6466, 0.6925], ["O", 0.8486, 0.7239, 0.6447], ["O", 0.9765, 0.3089, 0.915], ["O", 0.8052, 0.1557, 0.6473], ["O", 0.1636, 0.8214, 0.9598], ["Ti", 0.94, 0.9844, 0.7082], ["O", 0.414, 0.3982, 0.9069], ["O", 0.0106, 0.6901, 0.9018], ["O", 0.7589, 0.9211, 0.693], ["O", 0.5876, 0.9506, 0.8665], ["O", 0.6951, 0.1615, 0.6936], ["O", 0.8484, 0.5826, 0.7399], ["O", 0.2334, 0.6934, 0.7334], ["O", 0.5162, 0.9311, 0.7067], ["O", 0.0397, 0.2302, 0.7588], ["Ti", 0.1276, 0.3481, 0.7197], ["Ti", 0.8501, 0.5661, 0.7785], ["O", 0.6853, 0.7389, 0.8374], ["Ti", 0.1855, 0.1809, 0.6671], ["O", 0.1376, 0.4856, 0.7947], ["Ti", 0.8271, 0.5554, 0.8831], ["Ti", 0.3504, 0.0202, 0.7711], ["O", 0.8296, 0.4412, 0.6952], ["Ti", 0.9707, 0.1445, 0.8341], ["O", 0.1456, 0.1906, 0.8131], ["Ti", 0.015, 0.3791, 0.8797], ["O", 0.942, 0.958, 0.7455], ["O", 0.1049, 0.6709, 0.8335], ["Hf", 0.8189, 0.8407, 0.9399], ["O", 0.8899, 0.7967, 0.6949], ["Hf", 0.6757, 0.4721, 0.7126], ["O", 0.8724, 0.7021, 0.9596], ["O", 0.9084, 0.7144, 0.8559], ["O", 0.4267, 0.4836, 0.8563], ["Hf", 0.3602, 0.7085, 0.8683], ["O", 0.8593, 0.7174, 0.7966], ["O", 0.0312, 0.9987, 0.645], ["Ti", 0.4142, 0.7528, 0.7213], ["Hf", 0.7219, 0.8845, 0.8785], ["Ti", 0.3148, 0.3174, 0.943], ["O", 0.5407, 0.0243, 0.9604], ["Ti", 0.729, 0.7507, 0.671], ["O", 0.133, 0.7839, 0.6442], ["Ti", 0.1111, 0.7878, 0.8613], ["O", 0.5434, 0.2685, 0.7115], ["O", 0.6293, 0.5841, 0.687], ["O", 0.3069, 0.8566, 0.7868], ["O", 0.9149, 0.983, 0.8037], ["O", 0.6546, 0.4504, 0.8048], ["Ti", 0.2779, 0.3183, 0.8755], ["Ti", 0.5703, 0.5454, 0.8276], ["Ti", 0.2127, 0.6771, 0.8033], ["O", 0.8399, 0.1694, 0.9601], ["O", 0.1662, 0.3158, 0.6441], ["Ti", 0.247, 0.1082, 0.822], ["O", 0.2668, 0.6194, 0.6437], ["O", 0.3165, 0.1754, 0.6465], ["O", 0.5767, 0.4926, 0.7471], ["O", 0.4987, 0.7166, 0.7508], ["O", 0.4397, 0.471, 0.9624], ["Ti", 0.0405, 0.0744, 0.7751], ["O", 0.5217, 0.7041, 0.8885], ["O", 0.0214, 0.1753, 0.701], ["O", 0.5194, 0.9811, 0.6464], ["O", 0.1467, 0.3022, 0.9612], ["O", 0.2799, 0.4314, 0.7428], ["O", 0.2778, 0.3422, 0.6919], ["O", 0.6622, 0.8058, 0.9621], ["O", 0.682, 0.3165, 0.9615], ["Ti", 0.1122, 0.6018, 0.6654], ["O", 0.9648, 0.4706, 0.6442], ["Ti", 0.6811, 0.1748, 0.9433], ["O", 0.1267, 0.9325, 0.8373], ["Ti", 0.9846, 0.3507, 0.7787], ["O", 0.3553, 0.6976, 0.8264], ["O", 0.981, 0.0112, 0.9595], ["Ti", 0.9993, 0.1753, 0.9339], ["O", 0.749, 0.7399, 0.9016], ["O", 0.6573, 0.5079, 0.8613], ["O", 0.1218, 0.0081, 0.6922], ["O", 0.0657, 0.695, 0.6937], ["O", 0.0097, 0.4206, 0.738], ["Ti", 0.3218, 0.4965, 0.6669], ["Ti", 0.4512, 0.5365, 0.7593], ["O", 0.6676, 0.3277, 0.6453], ["Ti", 0.6526, 0.9998, 0.6707], ["O", 0.4553, 0.5165, 0.643], ["Ti", 0.8781, 0.8208, 0.8282], ["O", 0.9074, 0.2173, 0.8079], ["O", 0.4549, 0.5205, 0.7984], ["O", 0.7015, 0.5042, 0.9117], ["O", 0.881, 0.4308, 0.873], ["O", 0.16, 0.2177, 0.9116], ["O", 0.1102, 0.2942, 0.8588], ["O", 0.0394, 0.6357, 0.7731], ["O", 0.8173, 0.3746, 0.7832], ["O", 0.6572, 0.8349, 0.6456], ["Ti", 0.0194, 0.6803, 0.9425], ["O", 0.6437, 0.2139, 0.8339], ["Ti", 0.6777, 0.1438, 0.8672], ["Ti", 0.5761, 0.5512, 0.8922], ["O", 0.9002, 0.9712, 0.8556], ["O", 0.1348, 0.4796, 0.6895], ["O", 0.2793, 0.8318, 0.8764]]}, "structure_after_r2scan": {"lattice_angstrom": [[9.567, 5.524, 0.0], [-9.567, 5.524, 0.0], [0.0, 0.0, 46.313]], "sites_fractional": [["Ga", 0.9955, 0.4953, 0.6035], ["Ga", 0.1649, 0.8289, 0.6045], ["Ga", 0.002, 0.999, 0.6058], ["Ga", 0.1649, 0.3304, 0.6051], ["Ga", 0.3274, 0.6613, 0.6046], ["Ga", 0.3323, 0.1671, 0.6068], ["Ga", 0.4959, 0.4994, 0.6048], ["Ga", 0.6632, 0.8309, 0.6063], ["Ga", 0.5018, 0.9979, 0.6075], ["Ga", 0.6649, 0.3321, 0.6057], ["Ga", 0.8352, 0.6721, 0.606], ["Ga", 0.8303, 0.163, 0.6067], ["N", 0.1626, 0.6625, 0.5907], ["N", 0.3345, 0.9994, 0.5937], ["N", 0.1667, 0.1653, 0.5914], ["N", 0.3292, 0.4974, 0.5906], ["N", 0.4958, 0.8291, 0.5924], ["N", 0.4989, 0.333, 0.5925], ["N", 0.6657, 0.6659, 0.5922], ["N", 0.833, 0.9978, 0.5928], ["N", 0.6652, 0.165, 0.592], ["N", 0.8308, 0.5024, 0.5922], ["N", 0.0016, 0.834, 0.591], ["N", 0.9966, 0.3283, 0.5918], ["Ga", 0.1664, 0.6663, 0.5491], ["Ga", 0.3342, 0.0005, 0.5506], ["Ga", 0.1668, 0.1664, 0.5498], ["Ga", 0.3325, 0.4996, 0.5493], ["Ga", 0.4996, 0.833, 0.5502], ["Ga", 0.4998, 0.3332, 0.5501], ["Ga", 0.6668, 0.6669, 0.5501], ["Ga", 0.8337, 0.0001, 0.5504], ["Ga", 0.6666, 0.1662, 0.5501], ["Ga", 0.8326, 0.5008, 0.5499], ["Ga", 0.0001, 0.8336, 0.5495], ["Ga", 0.9995, 0.3319, 0.5498], ["N", 0.0, 0.5, 0.5359], ["N", 0.1667, 0.8333, 0.5359], ["N", 0.0, 0.0, 0.5359], ["N", 0.1667, 0.3333, 0.5359], ["N", 0.3333, 0.6667, 0.5359], ["N", 0.3333, 0.1667, 0.5359], ["N", 0.5, 0.5, 0.5359], ["N", 0.6667, 0.8333, 0.5359], ["N", 0.5, 0.0, 0.5359], ["N", 0.6667, 0.3333, 0.5359], ["N", 0.8333, 0.6667, 0.5359], ["N", 0.8333, 0.1667, 0.5359], ["Ga", 0.0, 0.5, 0.4937], ["Ga", 0.1667, 0.8333, 0.4937], ["Ga", 0.0, 0.0, 0.4937], ["Ga", 0.1667, 0.3333, 0.4937], ["Ga", 0.3333, 0.6667, 0.4937], ["Ga", 0.3333, 0.1667, 0.4937], ["Ga", 0.5, 0.5, 0.4937], ["Ga", 0.6667, 0.8333, 0.4937], ["Ga", 0.5, 0.0, 0.4937], ["Ga", 0.6667, 0.3333, 0.4937], ["Ga", 0.8333, 0.6667, 0.4937], ["Ga", 0.8333, 0.1667, 0.4937], ["N", 0.1667, 0.6667, 0.4798], ["N", 0.3333, 1.0, 0.4798], ["N", 0.1667, 0.1667, 0.4798], ["N", 0.3333, 0.5, 0.4798], ["N", 0.5, 0.8333, 0.4798], ["N", 0.5, 0.3333, 0.4798], ["N", 0.6667, 0.6667, 0.4798], ["N", 0.8333, 1.0, 0.4798], ["N", 0.6667, 0.1667, 0.4798], ["N", 0.8333, 0.5, 0.4798], ["N", 0.0, 0.8333, 0.4798], ["N", 1.0, 0.3333, 0.4798], ["Ga", 0.1667, 0.6667, 0.4376], ["Ga", 0.3333, 1.0, 0.4376], ["Ga", 0.1667, 0.1667, 0.4376], ["Ga", 0.3333, 0.5, 0.4376], ["Ga", 0.5, 0.8333, 0.4376], ["Ga", 0.5, 0.3333, 0.4376], ["Ga", 0.6667, 0.6667, 0.4376], ["Ga", 0.8333, 1.0, 0.4376], ["Ga", 0.6667, 0.1667, 0.4376], ["Ga", 0.8333, 0.5, 0.4376], ["Ga", 0.0, 0.8333, 0.4376], ["Ga", 1.0, 0.3333, 0.4376], ["N", 0.0, 0.5, 0.4238], ["N", 0.1667, 0.8333, 0.4238], ["N", 0.0, 0.0, 0.4238], ["N", 0.1667, 0.3333, 0.4238], ["N", 0.3333, 0.6667, 0.4238], ["N", 0.3333, 0.1667, 0.4238], ["N", 0.5, 0.5, 0.4238], ["N", 0.6667, 0.8333, 0.4238], ["N", 0.5, 0.0, 0.4238], ["N", 0.6667, 0.3333, 0.4238], ["N", 0.8333, 0.6667, 0.4238], ["N", 0.8333, 0.1667, 0.4238], ["Ga", 0.0, 0.5, 0.3815], ["Ga", 0.1667, 0.8333, 0.3815], ["Ga", 0.0, 0.0, 0.3815], ["Ga", 0.1667, 0.3333, 0.3815], ["Ga", 0.3333, 0.6667, 0.3815], ["Ga", 0.3333, 0.1667, 0.3815], ["Ga", 0.5, 0.5, 0.3815], ["Ga", 0.6667, 0.8333, 0.3815], ["Ga", 0.5, 0.0, 0.3815], ["Ga", 0.6667, 0.3333, 0.3815], ["Ga", 0.8333, 0.6667, 0.3815], ["Ga", 0.8333, 0.1667, 0.3815], ["N", 0.1667, 0.6667, 0.3677], ["N", 0.3333, 1.0, 0.3677], ["N", 0.1667, 0.1667, 0.3677], ["N", 0.3333, 0.5, 0.3677], ["N", 0.5, 0.8333, 0.3677], ["N", 0.5, 0.3333, 0.3677], ["N", 0.6667, 0.6667, 0.3677], ["N", 0.8333, 1.0, 0.3677], ["N", 0.6667, 0.1667, 0.3677], ["N", 0.8333, 0.5, 0.3677], ["N", 0.0, 0.8333, 0.3677], ["N", 1.0, 0.3333, 0.3677], ["H", 0.3333, 1.0, 0.3457], ["H", 0.1667, 0.1667, 0.3457], ["H", 0.3333, 0.5, 0.3457], ["H", 0.5, 0.8333, 0.3457], ["H", 0.6667, 0.6667, 0.3457], ["H", 0.6667, 0.1667, 0.3457], ["H", 0.8333, 0.5, 0.3457], ["H", 0.0, 0.8333, 0.3457], ["H", 1.0, 0.3333, 0.3457], ["Ga", 0.999, 0.5002, 0.9992], ["Ga", 0.169, 0.8368, 0.9989], ["Ga", 0.0046, 0.0066, 0.0006], ["Ga", 0.1653, 0.3324, 0.0004], ["Ga", 0.3336, 0.6673, 0.0069], ["Ga", 0.3367, 0.17, 0.9995], ["Ga", 0.5007, 0.5, 0.9989], ["Ga", 0.6668, 0.8333, 0.0009], ["Ga", 0.5052, 0.0053, 0.9985], ["Ga", 0.669, 0.3337, 0.9999], ["Ga", 0.8374, 0.6706, 0.0005], ["Ga", 0.835, 0.167, 0.9999], ["N", 0.1667, 0.6683, 0.0139], ["N", 0.3364, 0.0019, 0.0125], ["N", 0.1704, 0.1696, 0.0146], ["N", 0.3329, 0.4999, 0.0142], ["N", 0.5006, 0.8357, 0.0137], ["N", 0.5032, 0.3356, 0.0137], ["N", 0.6672, 0.665, 0.0137], ["N", 0.8342, 0.0008, 0.0144], ["N", 0.6699, 0.1677, 0.0147], ["N", 0.835, 0.5031, 0.0137], ["N", 0.0044, 0.8386, 0.014], ["N", 0.0011, 0.3361, 0.0136], ["Ga", 0.1647, 0.6668, 0.0565], ["Ga", 0.334, 0.0006, 0.0552], ["Ga", 0.1672, 0.1666, 0.0562], ["Ga", 0.3333, 0.4982, 0.0567], ["Ga", 0.5018, 0.8359, 0.0566], ["Ga", 0.5007, 0.3335, 0.0556], ["Ga", 0.6668, 0.6658, 0.0558], ["Ga", 0.8339, 0.0008, 0.0561], ["Ga", 0.6674, 0.167, 0.056], ["Ga", 0.8329, 0.5001, 0.0558], ["Ga", 0.0006, 0.8344, 0.0559], ["Ga", 0.9998, 0.3336, 0.0557], ["N", 0.0, 0.5, 0.0699], ["N", 0.1667, 0.8333, 0.0699], ["N", 0.0, 0.0, 0.0699], ["N", 0.1667, 0.3333, 0.0699], ["N", 0.3333, 0.6667, 0.0699], ["N", 0.3333, 0.1667, 0.0699], ["N", 0.5, 0.5, 0.0699], ["N", 0.6667, 0.8333, 0.0699], ["N", 0.5, 0.0, 0.0699], ["N", 0.6667, 0.3333, 0.0699], ["N", 0.8333, 0.6667, 0.0699], ["N", 0.8333, 0.1667, 0.0699], ["Ga", 0.0, 0.5, 0.1122], ["Ga", 0.1667, 0.8333, 0.1122], ["Ga", 0.0, 0.0, 0.1122], ["Ga", 0.1667, 0.3333, 0.1122], ["Ga", 0.3333, 0.6667, 0.1122], ["Ga", 0.3333, 0.1667, 0.1122], ["Ga", 0.5, 0.5, 0.1122], ["Ga", 0.6667, 0.8333, 0.1122], ["Ga", 0.5, 0.0, 0.1122], ["Ga", 0.6667, 0.3333, 0.1122], ["Ga", 0.8333, 0.6667, 0.1122], ["Ga", 0.8333, 0.1667, 0.1122], ["N", 0.1667, 0.6667, 0.126], ["N", 0.3333, 1.0, 0.126], ["N", 0.1667, 0.1667, 0.126], ["N", 0.3333, 0.5, 0.126], ["N", 0.5, 0.8333, 0.126], ["N", 0.5, 0.3333, 0.126], ["N", 0.6667, 0.6667, 0.126], ["N", 0.8333, 1.0, 0.126], ["N", 0.6667, 0.1667, 0.126], ["N", 0.8333, 0.5, 0.126], ["N", 0.0, 0.8333, 0.126], ["N", 1.0, 0.3333, 0.126], ["Ga", 0.1667, 0.6667, 0.1682], ["Ga", 0.3333, 1.0, 0.1682], ["Ga", 0.1667, 0.1667, 0.1682], ["Ga", 0.3333, 0.5, 0.1682], ["Ga", 0.5, 0.8333, 0.1682], ["Ga", 0.5, 0.3333, 0.1682], ["Ga", 0.6667, 0.6667, 0.1682], ["Ga", 0.8333, 1.0, 0.1682], ["Ga", 0.6667, 0.1667, 0.1682], ["Ga", 0.8333, 0.5, 0.1682], ["Ga", 0.0, 0.8333, 0.1682], ["Ga", 1.0, 0.3333, 0.1682], ["N", 0.0, 0.5, 0.1821], ["N", 0.1667, 0.8333, 0.1821], ["N", 0.0, 0.0, 0.1821], ["N", 0.1667, 0.3333, 0.1821], ["N", 0.3333, 0.6667, 0.1821], ["N", 0.3333, 0.1667, 0.1821], ["N", 0.5, 0.5, 0.1821], ["N", 0.6667, 0.8333, 0.1821], ["N", 0.5, 0.0, 0.1821], ["N", 0.6667, 0.3333, 0.1821], ["N", 0.8333, 0.6667, 0.1821], ["N", 0.8333, 0.1667, 0.1821], ["Ga", 0.0, 0.5, 0.2243], ["Ga", 0.1667, 0.8333, 0.2243], ["Ga", 0.0, 0.0, 0.2243], ["Ga", 0.1667, 0.3333, 0.2243], ["Ga", 0.3333, 0.6667, 0.2243], ["Ga", 0.3333, 0.1667, 0.2243], ["Ga", 0.5, 0.5, 0.2243], ["Ga", 0.6667, 0.8333, 0.2243], ["Ga", 0.5, 0.0, 0.2243], ["Ga", 0.6667, 0.3333, 0.2243], ["Ga", 0.8333, 0.6667, 0.2243], ["Ga", 0.8333, 0.1667, 0.2243], ["N", 0.1667, 0.6667, 0.2381], ["N", 0.3333, 1.0, 0.2381], ["N", 0.1667, 0.1667, 0.2381], ["N", 0.3333, 0.5, 0.2381], ["N", 0.5, 0.8333, 0.2381], ["N", 0.5, 0.3333, 0.2381], ["N", 0.6667, 0.6667, 0.2381], ["N", 0.8333, 1.0, 0.2381], ["N", 0.6667, 0.1667, 0.2381], ["N", 0.8333, 0.5, 0.2381], ["N", 0.0, 0.8333, 0.2381], ["N", 1.0, 0.3333, 0.2381], ["H", 0.3333, 1.0, 0.2602], ["H", 0.1667, 0.1667, 0.2602], ["H", 0.3333, 0.5, 0.2602], ["H", 0.5, 0.8333, 0.2602], ["H", 0.6667, 0.6667, 0.2602], ["H", 0.6667, 0.1667, 0.2602], ["H", 0.8333, 0.5, 0.2602], ["H", 0.0, 0.8333, 0.2602], ["H", 1.0, 0.3333, 0.2602], ["Ti", 0.6391, 0.2728, 0.8014], ["Ti", 0.0827, 0.6058, 0.7276], ["Ti", 0.5609, 0.1272, 0.7239], ["O", 0.3353, 0.1898, 0.9602], ["O", 0.584, 0.1501, 0.765], ["Ti", 0.8063, 0.3211, 0.6661], ["O", 0.2203, 0.543, 0.8848], ["O", 0.8576, 0.0129, 0.914], ["Ti", 0.0476, 0.8575, 0.6676], ["O", 0.3164, 0.1837, 0.8607], ["O", 0.3746, 0.0218, 0.7328], ["O", 0.8322, 0.1166, 0.8622], ["O", 0.6673, 0.1782, 0.9036], ["O", 0.203, 0.0338, 0.7793], ["O", 0.4319, 0.1549, 0.8051], ["O", 0.9995, 0.5266, 0.9601], ["O", 0.4364, 0.6591, 0.6905], ["O", 0.8573, 0.729, 0.6449], ["O", 0.9864, 0.3133, 0.914], ["O", 0.8175, 0.1612, 0.6469], ["O", 0.1555, 0.8145, 0.9595], ["Ti", 0.9564, 0.9935, 0.7089], ["O", 0.4268, 0.3985, 0.9057], ["O", 0.0255, 0.68, 0.9015], ["O", 0.7778, 0.9316, 0.6928], ["O", 0.5799, 0.925, 0.8701], ["O", 0.7121, 0.1714, 0.6932], ["O", 0.8962, 0.5961, 0.7381], ["O", 0.2681, 0.7071, 0.7342], ["O", 0.5373, 0.943, 0.7062], ["O", 0.0794, 0.244, 0.7611], ["Ti", 0.1537, 0.3566, 0.7231], ["Ti", 0.8985, 0.5802, 0.7769], ["O", 0.7061, 0.7452, 0.8386], ["Ti", 0.1982, 0.1904, 0.6678], ["O", 0.1654, 0.4863, 0.7975], ["Ti", 0.8475, 0.5523, 0.882], ["Ti", 0.3696, 0.0223, 0.7719], ["O", 0.8559, 0.4531, 0.6937], ["Ti", 0.98, 0.1326, 0.8351], ["O", 0.16, 0.1836, 0.8156], ["Ti", 0.0468, 0.3983, 0.8801], ["O", 0.9585, 0.9682, 0.7464], ["O", 0.1271, 0.6663, 0.8341], ["Hf", 0.8309, 0.8549, 0.9418], ["O", 0.9064, 0.8045, 0.6951], ["Hf", 0.7124, 0.4916, 0.7132], ["O", 0.8711, 0.7057, 0.9605], ["O", 0.9248, 0.7044, 0.8555], ["O", 0.4099, 0.4595, 0.8503], ["Hf", 0.3917, 0.7212, 0.8701], ["O", 0.875, 0.7074, 0.7974], ["O", 0.0392, 0.0048, 0.6452], ["Ti", 0.444, 0.7645, 0.7201], ["Hf", 0.7456, 0.8867, 0.8777], ["Ti", 0.3247, 0.3243, 0.9423], ["O", 0.5419, 0.0231, 0.9599], ["Ti", 0.7422, 0.7588, 0.6717], ["O", 0.1407, 0.7889, 0.6438], ["Ti", 0.1299, 0.7828, 0.8617], ["O", 0.5753, 0.289, 0.7139], ["O", 0.6472, 0.593, 0.6889], ["O", 0.3337, 0.8609, 0.7877], ["O", 0.9292, 0.9789, 0.8046], ["O", 0.6318, 0.4265, 0.8116], ["Ti", 0.2909, 0.3176, 0.8745], ["Ti", 0.5721, 0.5424, 0.8288], ["Ti", 0.2416, 0.6802, 0.8047], ["O", 0.8429, 0.173, 0.96], ["O", 0.1767, 0.3258, 0.6448], ["Ti", 0.2637, 0.1029, 0.8241], ["O", 0.2773, 0.6235, 0.6438], ["O", 0.3248, 0.1819, 0.6464], ["O", 0.6271, 0.513, 0.75], ["O", 0.5465, 0.7363, 0.7471], ["O", 0.4574, 0.4815, 0.9607], ["Ti", 0.0617, 0.0775, 0.7765], ["O", 0.5448, 0.6914, 0.8884], ["O", 0.041, 0.1857, 0.7032], ["O", 0.5308, 0.9889, 0.6464], ["O", 0.1601, 0.3144, 0.9608], ["O", 0.3192, 0.4543, 0.7428], ["O", 0.2923, 0.3536, 0.692], ["O", 0.6673, 0.8167, 0.962], ["O", 0.6806, 0.3149, 0.9612], ["Ti", 0.1239, 0.6089, 0.6651], ["O", 0.9789, 0.4745, 0.6437], ["Ti", 0.6843, 0.1742, 0.9435], ["O", 0.1485, 0.9245, 0.837], ["Ti", 0.0109, 0.359, 0.7811], ["O", 0.3838, 0.7063, 0.8285], ["O", 0.9946, 0.0215, 0.9608], ["Ti", 0.0105, 0.1818, 0.933], ["O", 0.7777, 0.7533, 0.904], ["O", 0.6653, 0.5204, 0.866], ["O", 0.1365, 0.0184, 0.6919], ["O", 0.0923, 0.7101, 0.6938], ["O", 0.0329, 0.4194, 0.7405], ["Ti", 0.3383, 0.5052, 0.6663], ["Ti", 0.4965, 0.5598, 0.7579], ["O", 0.6797, 0.3323, 0.6452], ["Ti", 0.6646, 0.0066, 0.6703], ["O", 0.4711, 0.5205, 0.6432], ["Ti", 0.8906, 0.8148, 0.8282], ["O", 0.9294, 0.2186, 0.8086], ["O", 0.497, 0.5657, 0.7969], ["O", 0.7416, 0.515, 0.9149], ["O", 0.9006, 0.4288, 0.8701], ["O", 0.1704, 0.2219, 0.9121], ["O", 0.1076, 0.2874, 0.8604], ["O", 0.0796, 0.6403, 0.7733], ["O", 0.838, 0.3895, 0.7863], ["O", 0.6675, 0.8407, 0.646], ["Ti", 0.0104, 0.6729, 0.9423], ["O", 0.6561, 0.1991, 0.8342], ["Ti", 0.6734, 0.1197, 0.8676], ["Ti", 0.6086, 0.5567, 0.8994], ["O", 0.9332, 0.9625, 0.8573], ["O", 0.1465, 0.5019, 0.6935], ["O", 0.295, 0.8314, 0.878]]}, "definitions": "The barrier for holes is the channel's valence edge less the insulator's, and that for electrons is the insulator's conduction edge less the channel's. By our own rule, the glass's valence edge passes over one filled level for every 20 anions, which in oxides usually puts it 0.2 to 0.7 eV under the highest, and with nitrogen can put it further. Its conduction edge passes over up to as many empty levels that are spread over fewer than ten atoms.", "run_times": ["r²SCAN and HSE06 on the channel's crystal (4 atoms): 11 s on 16 vCPUs (Intel Xeon).", "melt, quench and vibrations of the glass with PET-MAD, 6 runs (102 atoms): 2,514 to 2,715 s each on 4 vCPUs (AMD EPYC).", "r²SCAN relaxation of the glass in the DFT code, 6 runs (102 atoms): 183 to 696 s each on 16 vCPUs (AMD EPYC, Intel Xeon).", "levels of the glass in the DFT code, once with HSE06 and twice with dielectric-dependent PBE0, 6 runs (102 atoms): 294 to 531 s each on 16 vCPUs (AMD EPYC, Intel Xeon).", "melt and quench of the insulator on the channel with PET-MAD, 10 runs (288 atoms): 670 to 1,831 s each on 16 vCPUs (AMD EPYC, Intel Xeon).", "r²SCAN relaxation of the stack in the DFT code, 10 runs (378 atoms): 423 to 1,673 s each on 16 vCPUs (Intel Xeon)."]}